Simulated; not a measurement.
{"formula": "Al(NO3)(SeO4)·7H2O", "space_group": "P-1", "property": "orbital make-up of the electronic states", "method": {"name": "r²SCAN+rVV10, with Löwdin's projections of the states", "program": "our DFT code", "known_error": "In our tests on 61 crystals, our DFT code and VASP agreed within 0.05 eV on a centre and 1 point on a share nine times in ten, but another choice of orbitals often changes a share by 10 to 60% of itself, and typically moves a centre by 0.1 eV, or by 0.3 for an early metal's d and 0.7 for a metal's p."}, "notes": ["Our DFT code projects the states on free atoms' orbitals, made orthogonal by Löwdin's method, and our own script averages over energy, so counts and shares are approximate.", "A shell's centre is the mean energy of the middle 80% of its filled states, over all its element's atoms, and its marks are the means around their 10% and 90% points. Its count includes its share of the bonds, so a formally empty shell has one too.", "What a shell has below the lowest energy that is counted, as in the 2s bands of N, O and F, is left out, so its count can be short.", "Energies are from the valence-band top, and states are counted down to −12 eV. A shell may have gaps between its marks, so its centre is a mean and needn't be a level. Weight in a distant band can pull a mark far out, and the centre too.", "The shares of the highest filled and the lowest empty state are means over any states that are degenerate with them. Those within 0.3 eV can differ, since a flatter band nearby can outweigh that state.", "The rest of the states lies in shells that aren't named, such as most elements' outer s, or in no orbital, as between the atoms.", "These states are calculated without spin–orbit coupling, which would split Se 4p.", "The remaining notes are on the crystal's structure and ground state.", "In a crystal of molecules, the gap in r²SCAN+rVV10 was typically 35 to 45% narrower than by G₀W₀ in our tests."], "values": {"filled_shells": {"N 2p": {"electrons_per_atom": 1.8, "centre_eV": -7.39, "lower_mark_eV": -8.0, "upper_mark_eV": -6.6}, "H 1s": {"electrons_per_atom": 0.4, "centre_eV": -7.28, "lower_mark_eV": -8.7, "upper_mark_eV": -4.7}, "Al 3p": {"electrons_per_atom": 0.7, "centre_eV": -5.39, "lower_mark_eV": -7.6, "upper_mark_eV": -2.7}, "Se 4p": {"electrons_per_atom": 1.4, "centre_eV": -5.48, "lower_mark_eV": -7.1, "upper_mark_eV": -4.0}, "O 2p": {"electrons_per_atom": 4.9, "centre_eV": -3.52, "lower_mark_eV": -7.8, "upper_mark_eV": -1.0}}, "shares_within_0.3_eV_of_the_valence_band_top_percent": {"O 2p": 99, "the rest": 1}, "shares_within_0.3_eV_of_the_conduction_band_bottom_percent": {"O 2p": 54, "N 2p": 35, "H 1s": 3, "the rest": 8}, "shares_of_the_highest_filled_state_percent": {"O 2p": 99, "the rest": 1}, "shares_of_the_lowest_empty_state_percent": {"O 2p": 57, "N 2p": 37, "H 1s": 1, "the rest": 6}}, "structure": {"cell": {"a": 5.978, "b": 7.777, "c": 12.106, "alpha": 91.19, "beta": 101.79, "gamma": 96.27}, "sites": [["N", "2i", 0.2009, 0.2538, 0.4568], ["H", "2i", 0.0966, 0.053, 0.1302], ["H", "2i", 0.1331, 0.9838, 0.8196], ["H", "2i", 0.1374, 0.4925, 0.9191], ["H", "2i", 0.1523, 0.3099, 0.9793], ["H", "2i", 0.1705, 0.5029, 0.3515], ["H", "2i", 0.1957, 0.2338, 0.6484], ["H", "2i", 0.2223, 0.0034, 0.356], ["H", "2i", 0.2785, 0.8327, 0.4247], ["H", "2i", 0.2779, 0.3911, 0.7422], ["H", "2i", 0.3094, 0.6519, 0.576], ["H", "2i", 0.3136, 0.4941, 0.2556], ["H", "2i", 0.3207, 0.8441, 0.6147], ["H", "2i", 0.3381, 0.7637, 0.0703], ["H", "2i", 0.464, 0.8929, 0.1779], ["Al", "2i", 0.0895, 0.7549, 0.2181], ["Se", "2i", 0.4547, 0.7457, 0.848], ["O", "2i", 0.01, 0.0382, 0.8457], ["O", "2i", 0.0662, 0.371, 0.9159], ["O", "2i", 0.1709, 0.2001, 0.3561], ["O", "2i", 0.1785, 0.2802, 0.7239], ["O", "2i", 0.1836, 0.5468, 0.2764], ["O", "2i", 0.2068, 0.4125, 0.4789], ["O", "2i", 0.2248, 0.1491, 0.534], ["O", "2i", 0.2528, 0.8805, 0.3476], ["O", "2i", 0.279, 0.1994, 0.0829], ["O", "2i", 0.287, 0.691, 0.9371], ["O", "2i", 0.2958, 0.7667, 0.5484], ["O", "2i", 0.3498, 0.7913, 0.1518], ["O", "2i", 0.365, 0.9146, 0.7784], ["O", "2i", 0.4429, 0.5808, 0.7586]], "relaxed_in": "r²SCAN+rVV10", "starting_structure": "a calculated one from the Materials Project"}, "ground_state": {"method": "r²SCAN+rVV10", "program": "our DFT code", "energy_above_hull_meV_per_atom": 0, "magnetic_order": "none"}, "run_times": {"this_property": ["Our DFT code, r²SCAN+rVV10 single point with density of states (62 atoms, 60 k-points, 350-point k-mesh for the density of states): 2.9 min on 16 vCPUs (Intel Xeon)."]}}